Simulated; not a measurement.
{"formula": "Y8InSn5", "space_group": "I-4", "property": "relaxed structure and formation energy", "method": {"name": "r²SCAN", "program": "dft", "known_error": "On alloys and other crystals with few anions or none in our tests, it missed measured formation enthalpies by 0.05 eV per atom and volumes by 1.5% on average. Its competing phases and elements may have used any of our builds. Put on one zero, their energies agreed within 0.13 meV per atom in nine of ten, but about one magnetic run in fifty ended in another state."}, "notes": ["A learned potential took the relaxation's first steps, and DFT finished it. No distortion of lower symmetry was looked for, except any that an order of spins or orbitals brings, so the crystal may be unstable against one.", "The values with spin–orbit coupling rest on a further run, with no atom moved. All the others leave it out.", "The hull is built from a list of measured and predicted phases of these elements, in the same method. Most of those were relaxed by a learned potential and then loosely by DFT, which in a few left the potential's cell as it was.", "In our tests the cohesive energies of 22 transition metals missed by 0.4 eV per atom on average, and a compound carries its elements' errors in proportion.", "The states at the Fermi level are averaged over about 0.1 eV.", "A label such as Y1 counts that element's sites, in the structure's order.", "The formation energy is relative to hcp Y (ferromagnetic in r²SCAN, unlike the real metal; the moments lower that metal by about 40 meV per Y atom), tetragonal In and grey Sn.", "Our list of phases has no other structure of this formula, so none was compared.", "r²SCAN puts grey tin, the reference for Sn, about 0.1 eV per atom too far below white tin, the metal (against the real difference in Mehl et al., arXiv:2010.07168). So a metal's formation energy can be about 0.1 eV too high for each Sn atom, as our fit to measured intermetallics also finds, with a wide scatter. That changes its energy above the hull only where elemental Sn is a competing phase."], "structure": {"cell": {"a": 9.305, "c": 9.311}, "sites": [["Y", "8g", 0.0696, 0.321, 0.9459], ["Y", "8g", 0.0708, 0.1807, 0.3057], ["In", "2a", 0, 0, 0], ["Sn", "2c", 0, 0.5, 0.25], ["Sn", "8g", 0.1255, 0.2498, 0.6257]], "relaxed_in": "r²SCAN", "before_relaxation": {"source": "a calculated one from the Alexandria database", "space_group": "I-4", "cell": {"a": 9.309, "c": 9.314}, "sites": [["Y", "8g", 0.0701, 0.3226, 0.947], ["Y", "8g", 0.072, 0.1803, 0.3059], ["In", "2a", 0, 0, 0], ["Sn", "2c", 0, 0.5, 0.25], ["Sn", "8g", 0.1259, 0.2496, 0.6264]]}}, "values": {"formation_energy_eV_per_atom": -0.813, "energy_above_hull_meV_per_atom": 39, "cohesive_energy_eV_per_atom": 4.5, "band_gap_eV": 0.0, "states_at_fermi_level_per_eV_per_atom": 0.54, "unenhanced_sommerfeld_coefficient_mJ_per_K2_per_mol_of_atoms": 1.26, "density_g_per_cm3": 5.85, "volume_Å3_per_atom": 28.79, "magnetic_order": "none", "formation_energy_with_spin_orbit_eV_per_atom": -0.817, "band_gap_with_spin_orbit_eV": 0.0, "states_at_fermi_level_with_spin_orbit_per_eV_per_atom": 0.49, "dimensions_of_bonding": 3, "is_polar": false, "nearest_neighbours_Å": {"Y–Sn": 3.09, "Y–In": 3.1}, "neighbours": {"Y1": "5 Sn at 3.09 to 3.36 Å, 1 In at 3.10 Å and 3 Y (1 at 3.57, 1 at 3.59 and 1 at 3.60 Å)", "Y2": "5 Sn (3 at 3.09, 1 at 3.35 and 1 at 3.36 Å), 1 In at 3.37 Å and 3 Y (1 at 3.59, 1 at 3.60 and 1 at 3.61 Å)", "In": "8 Y (4 at 3.10 and 4 at 3.37 Å)", "Sn1": "8 Y (4 at 3.09 and 4 at 3.35 Å)", "Sn2": "8 Y at 3.09 to 3.36 Å"}, "lowest_mixture_of_other_formulas": [{"formula": "Y4Sn3", "space_group": "I-43d", "share_of_atoms": 0.528, "formation_energy_eV_per_atom": -0.887, "structure_is_by_analogy": true}, {"formula": "Y11In6Sn4", "space_group": "I4/mmm", "share_of_atoms": 0.25, "formation_energy_eV_per_atom": -0.764, "structure_is_by_analogy": true}, {"formula": "Y5Sn3", "space_group": "P6_3/mcm", "share_of_atoms": 0.222, "formation_energy_eV_per_atom": -0.866, "structure_is_from": "the Materials Project"}], "energy_above_that_mixture_meV_per_atom": 39}, "notes_on_the_results": {"notes": ["No lower state came from starting with parallel spins. The first, coarse run had moments, which died in the relaxation."]}, "run_times": {"relaxation_and_ground_state": ["The learned potential PET-MAD, first guess at the structure, which DFT may not use (14 atoms): 17 s on 4 vCPUs (AMD EPYC).", "r²SCAN single point, 2 runs (14 atoms): 29 s (96 k-points, light settings) and 46 s (3×3×3 k-mesh, spin-polarised) on 4 vCPUs (Intel Xeon).", "r²SCAN single point, 3 runs (14 atoms): from 12 s (96 k-points, spin-polarised, light settings) to 23 s (6×6×6 k-mesh) on 16 vCPUs, summing to 48 s.", "r²SCAN relaxation, 2 runs (14 atoms, 96 k-points, spin-polarised, 4 steps): 25 to 29 s each on 16 vCPUs (AMD EPYC).", "r²SCAN single point with band energies (14 atoms, 108 k-points, bands at 89 k-points): 20 s on 16 vCPUs (AMD EPYC).", "r²SCAN single point with density of states (14 atoms, 4×4×4 k-mesh, 8×8×8 k-mesh for the density of states): 12 s on 16 vCPUs (AMD EPYC).", "r²SCAN+SOC single point with density of states (14 atoms, 4×4×4 k-mesh, 8×8×8 k-mesh for the density of states): 55 s on 16 vCPUs (AMD EPYC).", "Together these used 57 vCPU-minutes."]}}